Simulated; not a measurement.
{"formula": "AlSi2Te6", "space_group": "C2/c", "property": "band gap", "method": {"name": "HSE06, without phonons or spin–orbit coupling, but for the values that name the coupling", "program": "dft", "known_error": "In our tests HSE06 closed several narrow gaps, of up to 0.3 eV, and an optical one of 0.75 eV. A zero can also be false where the real crystal has a lower symmetry."}, "notes": ["The calculation keeps the crystal's symmetry, so it could miss a gap that needs orbitals or charges to order, or atoms to pair."], "structure": {"cell": {"a": 14.037, "b": 11.979, "c": 7.426, "beta": 108.69}, "sites": [["Al", "4e", 0, 0.0622, 0.25], ["Si", "8f", 0.2425, 0.024, 0.2352], ["Te", "8f", 0.1034, 0.1178, 0.6478], ["Te", "8f", 0.1455, 0.2022, 0.2053], ["Te", "8f", 0.1319, 0.4886, 0.9403]], "relaxed_in": "r²SCAN+rVV10", "starting_structure": "a calculated one from the Alexandria database"}, "values": {"band_gap_eV": 0.0, "band_gap_with_spin_orbit_eV": 0.0}, "ground_state": {"method": "r²SCAN+rVV10", "program": "dft", "energy_above_hull_meV_per_atom": 110, "band_gap_eV": 0.0, "band_gap_with_spin_orbit_eV": 0.0, "magnetic_order": "none"}, "notes_on_the_results": {"notes": ["When HSE06 is made self-consistent with spin–orbit coupling, there is still no gap."]}, "run_times": {"this_property": ["HSE06 single point with band energies (18 atoms, 36 k-points, bands at 6 k-points): 39 s on 32 vCPUs (AMD EPYC).", "r²SCAN+SOC single point with band energies (18 atoms, 48 k-points, with a search for the band edges over many further k-points): 32 s on 16 vCPUs (AMD EPYC).", "HSE06+SOC single point with band energies (18 atoms, 36 k-points, bands at 2 k-points): 16 min on 8 vCPUs (AMD EPYC).", "r²SCAN single point (18 atoms, 18 k-points): 15 s on 4 vCPUs (AMD EPYC).", "r²SCAN single point (18 atoms, 168 k-points): 20 s on 16 vCPUs (AMD EPYC).", "r²SCAN single point with band energies (18 atoms, 90 k-points, bands at 151 k-points): 37 s on 16 vCPUs (AMD EPYC).", "Together these used 2.9 vCPU-hours."]}}